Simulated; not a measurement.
{"material": "BaPt", "space_group": "P6_3/mmc (194)", "method": "Plane-wave PAW DFT in our DFT code, on a perfect, fully ordered crystal, which may really be disordered, or stable only at another pressure or temperature. The main method, r²SCAN, relaxed it at 0 K within its space group, and searched its primitive cell for a lower electronic or magnetic state. Its Fermi surface is in r²SCAN, PBEsol, LAK (the meta-GGA of Lebeda, Aschebrock and Kümmel), HSE06 and r²SCAN with spin–orbit coupling, all from that structure and any moments, with no further search. Spin–orbit coupling is left out unless it's named. The interpolated bands were cut into sheets at a row of energies, for a thermal mean at 295 K, and Chambers's formula was summed over the electrons' semiclassical orbits on them, without magnetic breakdown. Except in any section on phonons, the scattering isn't calculated. Every state is assumed to have either the same mean free path λ or the same relaxation time, whose size then cancels from the weak-field Hall coefficient.", "definitions": "The Hall tensor R is that of E = (R B) × J, and is negative for electrons. Its mean is a third of its trace. The Hall density is 1/|eR|, from that mean, and counts the carriers only for a single round pocket. ρλ is the resistivity times an equal path, and its mean is that of the mean conductivity. The Hall mobility is the size of the mean R over the mean resistivity, so in an anisotropic metal it mixes directions. It's left out where the anisotropy is extreme, or puts it above the mobility for every choice of axes. The ballistic conductance is per area of the named plane. x lies along a, y in the plane of a and b, and z at right angles to both.", "tests": "Our tests, as shares of a Hall tensor's largest component (or of 0.5e-10 m³/C, if that is more), for assumed scattering: in the main method, finer meshes and sheets moved about 4,000 metals' tensors at 0 K by a median 0.3%, about one in 100 by over 10%, and the worst by 56%. Our own sum over the triangles stands in for the orbits where the usual sheets failed, where ρλ differs over tenfold between directions, or where the tensors at 0 and 295 K lie very far apart. In PBEsol, VASP with BoltzTraP2 repeated 131 cells of up to 8 atoms within a median 2.5% for equal paths and 5% for equal times, though a tenth were over about 20% off, and the worst 73%. The finer settings moved the mean transverse magnetoresistance at 100 T nm by a median 0.3% of itself and up to 20%, where it's over 0.001%. HSE06's k-mesh is twice as coarse as the others', and neither it nor the phonons' meshes were tested.", "lab_check": "Our Hall coefficients missed their lab check, which was fixed beforehand for equal paths. In 15 nonmagnetic compounds at room temperature, two of them silicides and none an aluminide, the main method's differed from the measured ones by a median 59%, with one sign wrong, and 5 of 14 elements' signs were wrong too. For equal times the compounds' differed by 57%, with no sign wrong. With the phonons' own scattering they differed by 39%, with no sign wrong, in the 14 that gave a value. Most of the measurements are of films or were read off figures, and three doubtful ones were left out. Other studies of three of our worst misses, which we looked for only afterwards, differ from those used by up to tenfold and lie nearer to ours, so these figures may overstate our errors up to twofold.", "series": ["The Ba–Pt system: Hall coefficients", "Crystals in P6_3/mmc with 2 Pt and 2 X in the primitive cell: Hall coefficients"], "doubts": ["Some of these results are doubtful; see the notes after them."], "with_the_phonons'_scattering": {"method": "The linearised Boltzmann equation was solved at 295 K, at each functional's own 0 K lattice and without spin–orbit coupling, with harmonic phonons and their couplings from density-functional perturbation theory. It leaves out thermal expansion, anharmonicity, defects and all other scattering. The mean free path is ρλ over the resistivity, averaged over three axes.", "doubts": ["Some of these results are doubtful; see the notes after them."], "by_method": {"r²SCAN": {"Hall_coefficient_1e-10_m3_C": {"field along a": 17.6, "field along c": 11.7, "mean": 15.6}, "resistivity_uohm_cm": {"along a": 28.5, "along c": 26.3, "mean": 27.7}, "mean_free_path_nm": 18.0, "Hall_mobility_cm2_V_s": 56.0, "cell_lengths_A": [5.081, 5.081, 5.455]}, "PBEsol": {"Hall_coefficient_1e-10_m3_C": {"field along a": 18.7, "field along c": 9.05, "mean": 15.5}, "resistivity_uohm_cm": {"along a": 26.8, "along c": 29.8, "mean": 27.7}, "mean_free_path_nm": 18.2, "Hall_mobility_cm2_V_s": 56.0, "cell_lengths_A": [5.003, 5.003, 5.394]}, "RPBE": {"Hall_coefficient_1e-10_m3_C": {"field along a": 22.9, "field along c": 22.2, "mean": 22.7}, "resistivity_uohm_cm": {"along a": 32.0, "along c": 31.0, "mean": 31.7}, "mean_free_path_nm": 18.3, "Hall_mobility_cm2_V_s": 72.0, "cell_lengths_A": [5.177, 5.177, 5.557]}}, "the_resistivity's_lab_check": "This method missed its lab check. At room temperature the main method differed from the measured phonon-limited resistivities of 10 compounds by a factor of 1.6 on average (7 too low). Studies of one compound can differ by 70%. It differed from 16 less certain values, most of which include defects' resistance, by a factor of 1.9 on average (15 too low).", "notes_on_the_results": {"doubts": ["In r²SCAN the resistivity hadn't converged with the scattering's mesh."]}}, "Hall_coefficient_at_295_K_for_assumed_scattering_1e-10_m3_C": {"r²SCAN": {"equal_mean_free_paths": {"field along a": -5.33, "field along c": 11.2, "mean": 0.173}, "equal_relaxation_times": {"field along a": 24.4, "field along c": 5.96, "mean": 18.2}}, "PBEsol": {"equal_mean_free_paths": {"field along a": -10.7, "field along c": 11.7, "mean": -3.26}, "equal_relaxation_times": {"field along a": 26.7, "field along c": 8.25, "mean": 20.6}}, "LAK": {"equal_mean_free_paths": {"field along a": -3.32, "field along c": 10.9, "mean": 1.41}, "equal_relaxation_times": {"field along a": 22.0, "field along c": 4.7, "mean": 16.2}}, "HSE06": {"equal_mean_free_paths": {"field along a": -13.0, "field along c": 9.92, "mean": -5.38}, "equal_relaxation_times": {"field along a": 26.4, "field along c": 7.22, "mean": 20.0}}, "r²SCAN with spin–orbit coupling": {"equal_mean_free_paths": {"field along a": -8.51, "field along c": 16.1, "mean": -0.3}, "equal_relaxation_times": {"field along a": 21.9, "field along c": 9.46, "mean": 17.7}}}, "its_mean_for_equal_paths": {"sign": "The methods disagree on its sign.", "range_across_methods_1e-10_m3_C": 6.79, "as_percent_of_their_mean_size": 320.0, "equal_times_give_the_opposite_sign_in": ["PBEsol", "HSE06", "r²SCAN with spin–orbit coupling"]}, "from_that_mean": {"LAK": {"sign": "as of holes", "Hall_density_1e22_per_cm3": 4.42, "Hall_density_per_atom": 1.35, "Hall_mobility_for_each_nm_of_path_cm2_V_s": 0.3}}, "by_band_in_r²SCAN_for_equal_paths": {"about": "The bands near the Fermi level, upwards in energy, but for those with next to no part. Two that a screw axis sticks together on a face of the zone count as one.", "bands": [{"percent_of_the_conductivity": 43.9, "part_of_the_mean_Hall_coefficient_1e-10_m3_C": 23.5}, {"percent_of_the_conductivity": 56.1, "part_of_the_mean_Hall_coefficient_1e-10_m3_C": -23.3}]}, "magnetoresistance": {"about": "The rise of the resistivity in a field, in % and to no finer than 0.001, for equal paths. It depends only on the field times the path. A mean is over fields and currents along x, y and z. These values have no lab check.", "transverse_mean": {"r²SCAN": {"100 T nm": 3.8, "1000 T nm": 89.0}, "PBEsol": {"100 T nm": 4.6, "1000 T nm": 100.0}, "LAK": {"100 T nm": 3.3, "1000 T nm": 82.0}, "HSE06": {"100 T nm": 4.5, "1000 T nm": 100.0}, "r²SCAN with spin–orbit coupling": {"100 T nm": 2.6, "1000 T nm": 79.0}}, "longitudinal_mean": {"r²SCAN": {"100 T nm": 1.7, "1000 T nm": 28.0}, "PBEsol": {"100 T nm": 2.3, "1000 T nm": 33.0}, "LAK": {"100 T nm": 1.4, "1000 T nm": 24.0}, "HSE06": {"100 T nm": 2.2, "1000 T nm": 32.0}, "r²SCAN with spin–orbit coupling": {"100 T nm": 0.86, "1000 T nm": 20.0}}, "in_r²SCAN_at_100_T_nm": {"field along x": {"current along x": 1.8, "current along y": 3.2, "current along z": 7.0}, "field along y": {"current along x": 3.3, "current along y": 1.7, "current along z": 7.0}, "field along z": {"current along x": 1.1, "current along y": 1.2, "current along z": 1.7}}}, "Fermi_surface": {"r²SCAN": {"rho_lambda_1e-16_ohm_m2": {"along a": 51.3, "along c": 47.4, "mean": 49.9}, "mean_speed_1e5_m_s": 5.7, "ballistic_conductance_1e15_S_m2": {"(0001)": 0.143, "(10-10)": 0.143, "(11-20)": 0.143, "(10-11)": 0.155}}, "PBEsol": {"rho_lambda_1e-16_ohm_m2": {"along a": 53.8, "along c": 55.7, "mean": 54.4}, "mean_speed_1e5_m_s": 5.43, "ballistic_conductance_1e15_S_m2": {"(0001)": 0.123, "(10-10)": 0.135, "(11-20)": 0.135, "(10-11)": 0.141}}, "LAK": {"rho_lambda_1e-16_ohm_m2": {"along a": 49.5, "along c": 42.9, "mean": 47.1}, "mean_speed_1e5_m_s": 5.76, "ballistic_conductance_1e15_S_m2": {"(0001)": 0.155, "(10-10)": 0.149, "(11-20)": 0.149, "(10-11)": 0.165}}, "HSE06": {"rho_lambda_1e-16_ohm_m2": {"along a": 51.6, "along c": 56.0, "mean": 53.0}, "mean_speed_1e5_m_s": 6.17, "ballistic_conductance_1e15_S_m2": {"(0001)": 0.126, "(10-10)": 0.14, "(11-20)": 0.14, "(10-11)": 0.144}}, "r²SCAN with spin–orbit coupling": {"rho_lambda_1e-16_ohm_m2": {"along a": 56.2, "along c": 52.1, "mean": 54.8}, "mean_speed_1e5_m_s": 5.06, "ballistic_conductance_1e15_S_m2": {"(0001)": 0.128, "(10-10)": 0.13, "(11-20)": 0.13, "(10-11)": 0.141}}}, "at_0_K": {"Hall_coefficient_1e-10_m3_C": {"r²SCAN": {"equal_mean_free_paths": {"field along a": -5.04, "field along c": 9.76, "mean": -0.105}, "equal_relaxation_times": {"field along a": 27.1, "field along c": 4.64, "mean": 19.6}}, "PBEsol": {"equal_mean_free_paths": {"field along a": -14.9, "field along c": 8.64, "mean": -7.07}, "equal_relaxation_times": {"field along a": 30.1, "field along c": 5.27, "mean": 21.8}}, "LAK": {"equal_mean_free_paths": {"field along a": -2.53, "field along c": 9.92, "mean": 1.62}, "equal_relaxation_times": {"field along a": 23.9, "field along c": 3.88, "mean": 17.3}}, "HSE06": {"equal_mean_free_paths": {"field along a": -17.7, "field along c": 8.46, "mean": -8.98}, "equal_relaxation_times": {"field along a": 26.4, "field along c": 5.34, "mean": 19.4}}, "r²SCAN with spin–orbit coupling": {"equal_mean_free_paths": {"field along a": -10.8, "field along c": 16.6, "mean": -1.69}, "equal_relaxation_times": {"field along a": 21.8, "field along c": 9.27, "mean": 17.6}}}, "largest_change_of_a_component_with_finer_meshes_and_sheets_in_r²SCAN": {"equal_mean_free_paths": {"1e-10_m3_C": 0.11, "percent_of_the_largest_component": 1.1}, "equal_relaxation_times": {"1e-10_m3_C": 0.066, "percent_of_the_largest_component": 0.2}}}, "copper_calculated_likewise": {"Hall_coefficient_at_295_K_1e-10_m3_C": {"with_the_phonons'_scattering": {"r²SCAN": -0.399, "PBEsol": -0.389, "RPBE": -0.477}, "equal_mean_free_paths": {"r²SCAN": -0.357, "PBEsol": -0.358, "LAK": -0.35, "HSE06": -0.375}, "equal_relaxation_times": {"r²SCAN": -0.452, "PBEsol": -0.453, "LAK": -0.444, "HSE06": -0.472}}, "transverse_magnetoresistance_at_100_T_nm_percent": {"r²SCAN": 0.027, "PBEsol": 0.027, "LAK": 0.027, "HSE06": 0.028}}, "structure_in_r²SCAN": {"conventional_cell": {"lengths_A": [5.0807, 5.0807, 5.4546], "angles_deg": [90.0, 90.0, 120.0]}, "primitive_vectors_A": [[5.0807, 0.0, 0.0], [-2.5403, 4.4, 0.0], [0.0, 0.0, 5.4546]], "fractional_sites": [["Ba", 0.3333, 0.6667, 0.25], ["Ba", 0.6667, 0.3333, 0.75], ["Pt", 0.0, 0.0, 0.0], ["Pt", 0.0, 0.0, 0.5]]}, "notes_on_the_results": {"doubts": ["For a field along at least one axis, the Hall coefficient's sign depends on the scattering.", "In r²SCAN its bands' parts of the mean Hall coefficient for equal paths nearly cancel, so unequal scattering could change even its sign."]}, "run_times": ["r²SCAN relaxation of the crystal, with a search for lower electronic states, in our DFT code (4 atoms): 88 s on 32 vCPUs (AMD EPYC 9755).", "r²SCAN Fermi sheets at 295 K, with their orbits in a magnetic field, in our DFT code (4 atoms): 129 s on 16 vCPUs (Intel Xeon).", "r²SCAN Fermi sheets at 0 K, with their orbits in a magnetic field, in our DFT code, 2 runs (4 atoms): 15 to 25 s each on 16 vCPUs (AMD EPYC).", "PBEsol Fermi sheets at 295 K, with their orbits in a magnetic field, in our DFT code (4 atoms): 68 s on 16 vCPUs (AMD EPYC).", "PBEsol Fermi sheets at 0 K, with their orbits in a magnetic field, in our DFT code (4 atoms): 20 s on 16 vCPUs (Intel Xeon).", "LAK Fermi sheets at 295 K, with their orbits in a magnetic field, in our DFT code (4 atoms): 93 s on 16 vCPUs (Intel Xeon).", "LAK Fermi sheets at 0 K, with their orbits in a magnetic field, in our DFT code (4 atoms): 18 s on 16 vCPUs (AMD EPYC).", "HSE06 Fermi sheets at 295 K, with their orbits in a magnetic field, in our DFT code (4 atoms): 90 s on 16 vCPUs (Intel Xeon).", "HSE06 Fermi sheets at 0 K, with their orbits in a magnetic field, in our DFT code (4 atoms): 41 s on 16 vCPUs (Intel Xeon).", "r²SCAN with spin–orbit coupling Fermi sheets at 295 K, with their orbits in a magnetic field, in our DFT code (4 atoms): 337 s on 16 vCPUs (Intel Xeon).", "r²SCAN with spin–orbit coupling Fermi sheets at 0 K, with their orbits in a magnetic field, in our DFT code (4 atoms): 45 s on 16 vCPUs (Intel Xeon).", "r²SCAN phonons and their Hall coefficient, in our DFT code (4 atoms): 1,654 s on 32 vCPUs (Intel Xeon).", "PBEsol relaxation of the crystal, with a search for lower electronic states, in our DFT code (4 atoms): 21 s on 32 vCPUs (AMD EPYC).", "PBEsol phonons and their Hall coefficient, in our DFT code (4 atoms): 1,560 s on 32 vCPUs (AMD EPYC).", "RPBE relaxation of the crystal, with a search for lower electronic states, in our DFT code (4 atoms): 48 s on 32 vCPUs (Intel Xeon).", "RPBE phonons and their Hall coefficient, in our DFT code (4 atoms): 2,558 s on 32 vCPUs (Intel Xeon)."]}